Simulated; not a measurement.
{"formula": "KMg3AlSi3O10(OH)2", "space_group": "P1", "property": "band gap", "method": {"name": "HSE06, without phonons or spin–orbit coupling, but for the values that name the coupling", "program": "dft"}, "notes": ["Coordinates of k are in the reciprocal axes of the conventional cell."], "structure": {"cell": {"a": 5.301, "b": 5.3, "c": 10.429, "alpha": 79.86, "beta": 84.04, "gamma": 59.99}, "sites": [["K", "1a", -0.0167, 0.0129, 0.0025], ["Mg", "1a", 0.3383, 0.8326, 0.5277], ["Mg", "1a", 0.6657, 0.1658, 0.5267], ["Mg", "1a", 0.9985, 0.5086, 0.527], ["Al", "1a", 0.6566, 0.7493, 0.7905], ["H", "1a", -0.0083, 0.1138, 0.7125], ["H", "1a", 0.0235, 0.8942, 0.3247], ["Si", "1a", 0.3425, 0.2596, 0.256], ["Si", "1a", 0.3236, 0.4142, 0.7942], ["Si", "1a", 0.6761, 0.5909, 0.2562], ["O", "1a", -0.0035, 0.1405, 0.6192], ["O", "1a", 0.0106, 0.87, 0.4178], ["O", "1a", 0.0015, 0.4773, 0.8488], ["O", "1a", 0.3355, 0.2123, 0.4113], ["O", "1a", 0.3309, 0.4662, 0.6336], ["O", "1a", 0.4021, 0.635, 0.8492], ["O", "1a", 0.507, 0.9442, 0.1979], ["O", "1a", 0.5178, 0.439, 0.1958], ["O", "1a", 0.5597, 0.0768, 0.8495], ["O", "1a", 0.6695, 0.5376, 0.4114], ["O", "1a", 0.6627, 0.8051, 0.6215], ["O", "1a", 1.0116, 0.4508, 0.1968]], "relaxed_in": "r²SCAN", "starting_structure": "a calculated one from the Materials Project"}, "values": {"band_gap_eV": 6.13, "gap_type": "direct", "valence_top_at": "Γ", "conduction_bottom_at": "Γ", "least_direct_gap_eV": 6.13, "band_gap_with_spin_orbit_eV": 6.12}, "ground_state": {"method": "r²SCAN", "program": "dft", "energy_above_hull_meV_per_atom": 0, "band_gap_eV": 5.04, "magnetic_order": "none"}, "notes_on_the_results": {"notes": ["The valence bands are as high at the zone-boundary point k = (0, 0, 0.5), to within 0.01 eV.", "The gap with spin–orbit coupling is HSE06's, less the 0.01 eV that the coupling takes from the gap in r²SCAN on this structure."], "on_the_method": {"known_error": "In our tests on 19 crystals other than halides to which it gave over 6 eV, HSE06 missed the measured gap, mostly an edge of absorption, by 0.65 eV on average, and was usually too narrow."}}, "run_times": {"this_property": ["HSE06 single point with band energies (22 atoms, 24 k-points, bands at 4 k-points): 39 s on 16 vCPUs (AMD EPYC).", "r²SCAN+SOC single point with band energies (22 atoms, 40 k-points, with a search for the band edges over many further k-points): 59 s on 16 vCPUs (AMD EPYC).", "Together these used 26 vCPU-minutes.", "Of these, the runs added for a study of the band edges with spin–orbit coupling (methods run: r²SCAN+SOC) used 16 vCPU-minutes.", "A calculation may also rest on runs that weren't added for it."]}}